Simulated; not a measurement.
{"series": "on hydroxylated α-Al₂O₃(0001), with 15.3 bridging OH per nm²: first AlMe₂Cl monomer binds at O–H and loses Me as CH₄; and in this step the radical OH replaces the grafted group's L, which leaves as a radical", "what_changes": "which ligand L reacts", "about": "These values are gathered from the members' own records, and the series may have further members that aren't given here. A pair of members is compared in the methods that have both. The methods disagree on it if two put it in opposite orders, each by more than any stated margin, and it's otherwise too close to tell if one is within that margin. Signs are counted likewise. A percentage is null where the mean size is within the margin. Agreement between methods doesn't show that they're right.", "quantities": [{"quantity": "the reaction energy, in eV", "methods_and_checks": ["Plane-wave PAW DFT on slabs in VASP 6.6.1, with no zero-point terms. A learned potential proposed the structures, r²SCAN+rVV10 converged them, and any other method is a single point on those. This sort of step hasn't been checked against measurements. Where 17 of our saddles' energies from the gas were set against experiments, mostly for small molecules on silicon and metals, r²SCAN+rVV10 was off by 0.38 eV on average (70% of their mean size), and too low in 16. On the same structures the error was 0.30 eV (55%) in rev-vdW-DF2, 0.28 eV (51%) in RPBE. These checks, and any counts of repeated searches, are from calculations in our DFT code, another code. On our DFT code's structures for 81 cases, VASP's barriers and energies differed from that code's by a mean 0.016 eV in r²SCAN+rVV10 (1.4% of their mean size), by 0.009 eV or less in HSE06-D3(BJ) and RPBE (under 1%), and by 0.031 eV in rev-vdW-DF2 (3%). In the 38 quickest of 64 cases that were repeated whole, r²SCAN+rVV10's values differed by a median 0.013 eV (1%). But three of those searches ended with another path or site, and had values up to fourfold, or 1.5 eV, apart. RPBE has no dispersion term, so can put a state that dispersion binds, as it does a large adsorbed molecule, far too high. The methods' agreement is therefore also counted without it."], "members": [{"member": "Cl", "r²SCAN+rVV10": -0.23, "HSE06-D3(BJ)": -0.14, "rev-vdW-DF2": -0.37, "RPBE": -0.29}, {"member": "Me", "note": "Its own record lists a doubt.", "r²SCAN+rVV10": -2.5, "HSE06-D3(BJ)": -2.28, "rev-vdW-DF2": -2.43, "RPBE": -2.35}], "agreement": {"margin": 0.03, "all methods but RPBE": {"on_each_member's_sign": {"agree": 2, "disagree": 0}, "on_each_pair's_order": {"agree": 1, "disagree": 0}}, "all methods": {"on_each_member's_sign": {"agree": 2, "disagree": 0}, "on_each_pair's_order": {"agree": 1, "disagree": 0}}, "HSE06-D3(BJ) against r²SCAN+rVV10": {"on_each_member's_sign": {"agree": 2, "disagree": 0}, "on_each_pair's_order": {"agree": 1, "disagree": 0}, "mean_difference": 0.155, "mean_absolute_difference_as_percent_of_the_mean_size": 11.4, "mean_absolute_difference_in_changes_between_members_as_percent_of_their_mean_size": 5.7}, "rev-vdW-DF2 against r²SCAN+rVV10": {"on_each_member's_sign": {"agree": 2, "disagree": 0}, "on_each_pair's_order": {"agree": 1, "disagree": 0}, "mean_difference": -0.035, "mean_absolute_difference_as_percent_of_the_mean_size": 7.7, "mean_absolute_difference_in_changes_between_members_as_percent_of_their_mean_size": 9.3}, "RPBE against r²SCAN+rVV10": {"on_each_member's_sign": {"agree": 2, "disagree": 0}, "on_each_pair's_order": {"agree": 1, "disagree": 0}, "mean_difference": 0.045, "mean_absolute_difference_as_percent_of_the_mean_size": 7.7, "mean_absolute_difference_in_changes_between_members_as_percent_of_their_mean_size": 9.3}}}]}